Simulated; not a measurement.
{"formula": "Cd2SiAs4", "space_group": "Pnma", "property": "point defect", "of": {"defect": "Ge on As's site", "site": ["As", "4c", 0.1099, 0.25, 0.4264]}, "method": {"name": "HSE06 supercell at one k-point, with the atoms held where r²SCAN left them after a search in PBEsol, and corrected for its size", "program": "VASP 6.6.1, with our DFT code for the band gap and the permittivities, and pydefect 0.10.1 for the correction"}, "notes": ["Only the nearest neighbours are listed, so longer bonds may be left out.", "A shallow level's depth isn't the hybrid's own, since the model takes its mass and permittivity from the study in r²SCAN."], "values": {"host_band_gap_eV": 0.77, "stable_charges": [0, -1], "transition_levels": [{"charges": "0/-1", "above_valence_band_eV": 0.02, "below_conduction_band_eV": 0.75, "kind": "shallow acceptor"}]}, "structure": {"cell": {"a": 7.279, "b": 7.362, "c": 12.652}, "sites": [["Cd", "8d", 0.0986, 0.0158, 0.13], ["Si", "4c", 0.4187, 0.25, 0.9195], ["As", "4c", 0.1049, 0.25, 0.9625], ["As", "4c", 0.1099, 0.25, 0.4264], ["As", "8d", 0.0389, -0.005, 0.673]], "relaxed_in": "r²SCAN", "starting_structure": "a guess, made by putting other elements into another crystal's structure, and relaxing or resizing it with learned potentials"}, "ground_state": {"method": "r²SCAN", "program": "our DFT code", "energy_above_hull_meV_per_atom": 6, "magnetic_order": "none"}, "notes_on_the_results": {"notes": ["Charges from +1 to −1 were calculated, in a supercell of 56 atoms whose images lie 10.4 Å apart. There, at one mean-value k-point, away from Γ, VASP relaxed eleven defect structures with PBEsol, and then, with r²SCAN, the best at each charge that the defect held. A relaxation stops, often at its first step in the second functional, once it is predicted to gain under 4 meV more in the first or 8 meV in the second, and that gain is counted. One that runs out of steps may have up to 50 meV left. The size correction (after Kumagai and Oba) uses a static permittivity of 15.3 to 17.7 by axis. Of three sites it is on the one that is lowest at a charge of −1, by 0.13 and 0.25 eV in PBEsol. Its other charges were started only there, and on another site its levels may differ.", "VASP then ran HSE06 on two of the defect's structures and on the perfect cell, with the atoms held. Those are the states that were stable in r²SCAN or might become so, and the hybrid hasn't tested any other charge. The valence-band top is the perfect cell's highest level, moved by r²SCAN's step from its k-point to the true top, and the gap of 0.8 eV is HSE06's by our DFT code.", "As the Fermi level rises through the gap, the defect's charge goes from 0 to −1. (0/−1) is shallow: no deeper state of its hole was found, and a hydrogen-like model with a calculated band mass of 0.4 free-electron masses binds it by roughly 0.02 eV. No positive state was found to be stable in the gap.", "Counting from the valence-band top, the study from r²SCAN's energies, in the same gap, has (0/−1) shallow, about 0.02 eV from the valence-band top by a hydrogen-like model.", "At a charge of −1, it has 1 Si at 2.44 Å and 2 As at 2.50 Å, where As had 1 Si at 2.39 Å and 2 As at 2.45 Å.", "The remaining notes are on the crystal's structure and ground state.", "At its size, the gap in r²SCAN is typically 20 to 40% too narrow, by our tests, and can be under half the real one."], "on_the_method": {"known_error": "Only two deep acceptors' levels were checked, which were 0.06 and 0.13 eV deeper than measured."}}, "run_times": {"this_property": ["Our DFT code, r²SCAN single point (28 atoms, 18 k-points): 19 s on 4 vCPUs (Intel Xeon).", "Our DFT code, HSE06 single point with band energies (28 atoms, 24 k-points, bands at 4 k-points): 5.4 min on 32 vCPUs (Intel Xeon).", "Our DFT code, r²SCAN single point with band energies (28 atoms, 32 k-points, bands at 4 k-points): 17 s on 16 vCPUs (Intel Xeon).", "Our DFT code, r²SCAN DFPT Γ-point phonons, permittivity and Born charges with their ground state (28 atoms, 36 k-points, 144-point k-mesh for the density and further k-points of its own for the field's response): 10 min on 16 vCPUs (Intel Xeon).", "pydefect, finite-size charge corrections, 11 runs: 2 to 3 s each on 4 vCPUs (AMD EPYC), summing to 26 s.", "Its runs, timed or not, include those on the perfect crystal, and the semilocal search for the defect's structures."]}}